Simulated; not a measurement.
{"formula": "Ca2Pd3In", "space_group": "R-3m", "property": "optical response and colour of a metal", "method": {"name": "r²SCAN", "program": "dft", "known_error": "In our tests on 21 metals, its reflectance near 633 nm missed the measured one by 4 percentage points in the median, but by 19 to 28 in copper, TiN and AuAl₂, and in an earlier test by 38 in VN."}, "notes": ["The spectrum is that of independent particles, without local fields or spin–orbit coupling. The free electrons' damping isn't calculated, but taken as 0.1 eV. The transitions between bands are smeared by 0.1 eV, and their lifetimes, which would smooth peaks and dips, are left out.", "A reflectance is a flat surface's at normal incidence, and the colour is that of its mirror reflection in daylight. They and ε are means over polarisations. The film is free-standing and has that mean ε, and the sunlight is AM1.5G. The sphere is far smaller than the wavelength, and a value for a range is a mean over photon energy.", "The lowest plasmon is taken as the first energy at which ε₁ rises through zero with an ε₂ under 2, or under 5 if that zero is sharp. The strongest peak of energy loss can lie far higher. Over 8 eV ε₁ often grazes zero, so the plasmon can be many eV wide, and another zero could have counted. Its energy hasn't been tested against measurement."], "values": {"unscreened_plasma_energy_of_free_electrons_eV": 4.48, "least_unscreened_plasma_energy_over_polarisations_eV": 3.91, "polarisation_of_plasmon_and_onset": "along c", "lowest_plasmon_eV": 8.56, "interband_onset_eV": null, "reflectance_percent": {"450 nm": 54, "550 nm": 56, "633 nm": 70, "650 nm": 70}, "permittivity_at_633_nm": {"ε1": -11, "ε2": 11}, "interband_ε2": {"0.5 eV": 23, "0.75 eV": 50, "1 eV": 47, "1.25 eV": 36, "1.5 eV": 26, "2 eV": 11, "3 eV": 6.8, "5 eV": 5.9}, "plasmonic_quality_−ε1/ε2_at_633_nm": 0.92, "colour_CIELAB": {"L*": 81, "a*": 9, "b*": 6, "C*": 10}, "sunlight_absorbed_by_an_opaque_piece_percent": 35, "daylight_through_a_10_nm_film_percent": 39, "width_of_hyperbolic_range_eV": 0.0, "absorption_of_a_small_sphere_in_water_um2_per_um3": {"400 to 700 nm": 27, "700 to 1350 nm": 3.7}, "mean_interband_ε2_from_800_to_2500_nm": 39}, "structure": {"cell": {"a": 5.712, "c": 12.905}, "sites": [["Ca", "6c", 0, 0, 0.3733], ["Pd", "9d", 0.5, 0, 0.5], ["In", "3a", 0, 0, 0]], "relaxed_in": "r²SCAN", "starting_structure": "a calculated one from the Alexandria database"}, "ground_state": {"method": "r²SCAN", "program": "dft", "energy_above_hull_meV_per_atom": 0, "magnetic_order": "none"}, "notes_on_the_results": {"notes": ["The free electrons' plasma energy is 4.48 eV (3.9 across c and 5.5 along c). The plasmon is given for light polarised along c, where the crystal conducts best. That polarisation's ε₁ first rises through zero at 4.56 eV, but with an ε₂ of 5.2 that is too damped to count as a plasmon. The lowest zero that is sharp, or has little loss, is the plasmon at 8.56 eV. By axis, the lowest plasmons are: 6.70 eV (a zero at 0.57 eV is too damped) across c and none under 8 eV (a zero at 4.56 eV is too damped) along c.", "Up to 8 eV, the mean ε₂ of the transitions between bands has local peaks of 51 at 0.9 eV and 5.9 at 5.1 eV. For light polarised along c, the ε₂ of the transitions between bands is already over 1 at 0.3 eV, the lowest energy that is looked at, so no onset is given. A clear window, in which it stays under 1 just above the plasmon, is looked for only where the plasmon lies under 5 eV.", "At 633 nm, by axis, ε is −9.7 + 14i across c and −12 + 6.3i along c. Depending on the polarisation, it reflects 65% across c and 79% along c, a contrast of 14 points.", "The absorption of a small sphere of it in water has no strong, clear peak between 0.5 and 5 eV, but rises to 67 μm² per μm³ by 5 eV. The sphere's plasmon needs ε₁ near −3.5 and a small ε₂.", "From 6.71 eV to 8 eV, the highest that is looked at, ε₁ is negative for one polarisation and positive for another, and that is the widest of several such stretches. But to count as hyperbolic it has to be larger in size than ε₂ in both, and no such range is 0.05 eV wide. Within that stretch it comes nearest at 7.28 eV, where ε is 0.70 + 2.7i across c and −1.0 + 2.7i along c."]}, "run_times": {"this_property": ["r²SCAN single point with independent-particle optics (6 atoms, 8×8×8 k-mesh, 106 bands, k·p interpolation between the k-points): 65 s on 4 vCPUs (AMD EPYC)."]}}